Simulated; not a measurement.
{"formula": "KNd2NbO6", "space_group": "C2/m", "property": "band gap under pressure", "method": {"name": "r²SCAN, from cells of slightly less and more volume with the shape and atoms relaxed, at 0 K", "program": "our DFT code", "known_error": "In our tests of r²SCAN on nine mostly stiff crystals without moments, the gap's dE/d ln V was on average 1.0 eV from the measured one and its dE/dP 7 meV per GPa, though a soft crystal's error per GPa can be many times that; none of those tests used our PAW files with 4f in the core."}, "notes": ["With 4f held in the core, the band edges are those of the other electrons, and the real crystal may have a 4f level between them.", "The remaining notes are on the crystal's structure and ground state.", "Nd is calculated as trivalent, with its 4f electrons held in the core, so their moment and levels are left out. Its PAW file is pslibrary's, regenerated with an added f projector that was set by agreement with VASP.", "The gap in r²SCAN is usually too narrow, but the 4f levels that are left out, above all Pr's and Tb's, can really lie inside a wide gap, and make the real one narrower still."], "caution": "Some of these results are doubtful; see the notes after them.", "structure": {"cell": {"a": 12.594, "b": 5.717, "c": 8.751, "beta": 105.9}, "sites": [["K", "4i", 0.1151, 0, 0.4794], ["Nd", "4i", 0.1296, 0, 0.9293], ["Nd", "4i", 0.4111, 0, 0.7958], ["Nb", "4i", 0.3415, 0, 0.298], ["O", "4g", 0, 0.2507, 0], ["O", "4i", 0.325, 0, 0.5], ["O", "8j", 0.0483, 0.2676, 0.7071], ["O", "8j", 0.2359, 0.2331, 0.168]], "relaxed_in": "r²SCAN", "starting_structure": "a calculated one from the Materials Project"}, "values": {"gap_slope_with_pressure_meV_per_GPa": 8.7, "gap_slope_with_log_volume_eV": -0.94, "least_direct_gap_slope_with_log_volume_eV": -0.85, "hydrostatic_bulk_modulus_GPa": 108}, "ground_state": {"method": "r²SCAN", "program": "our DFT code", "energy_above_hull_meV_per_atom": 0, "band_gap_eV": 4.09, "magnetic_order_without_4f_moments": "none"}, "notes_on_the_results": {"notes": ["With 2% less and more volume (steps of 0.02 in ln V), and the shape and atoms relaxed, the pressure changes by +2.30 and −2.03 GPa, which is a bulk modulus of 108 GPa. Each 1% of volume changes a by 0.31%, b by 0.28% and c by 0.42%, and the angles too.", "The r²SCAN gap changes by +18 meV when squeezed and by −19 meV when stretched, so dE/d ln V is −0.94 eV and dE/dP is 8.7 meV per GPa.", "The least direct gap changes by +13 meV when squeezed and by −21 meV when stretched, so its dE/d ln V is −0.85 eV and its dE/dP is 7.8 meV per GPa. The two sides differ, so that slope is rough.", "A slope of under 1 eV in the volume is within the method's error, so even its sign is unsure."]}, "run_times": {"this_property": ["Our DFT code, r²SCAN relaxation in a fixed cell, 7 runs (20 atoms, 162 k-points): from 29 s (5 steps) to 44 s (6 steps) on 16 vCPUs (AMD EPYC), summing to 4.3 min.", "Our DFT code, r²SCAN single point with band energies, 3 runs (20 atoms, bands at 51 k-points): from 9 s (36 k-points) to 14 s (30 k-points) on 16 vCPUs (AMD EPYC), summing to 34 s.", "Together these used 78 vCPU-minutes."]}}